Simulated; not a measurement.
{"formula": "Sr3RhIn3Ge2", "space_group": "P-62m", "property": "band gap", "method": {"name": "HSE06, without phonons or spin–orbit coupling", "program": "dft", "known_error": "In our tests HSE06 closed several narrow gaps, of up to 0.3 eV, and an optical one of 0.75 eV. A zero can also be false where the real crystal has a lower symmetry."}, "structure": {"cell": {"a": 7.494, "c": 4.653}, "sites": [["Sr", "3f", 0.414, 0, 0], ["Rh", "1a", 0, 0, 0], ["In", "3g", 0.765, 0, 0.5], ["Ge", "2d", "1/3", "2/3", 0.5]], "relaxed_in": "r²SCAN", "starting_structure": "a calculated one from the Alexandria database"}, "values": {"band_gap_eV": 0.0, "band_gap_with_spin_orbit_eV": null}, "ground_state": {"method": "r²SCAN", "program": "dft", "energy_above_hull_meV_per_atom": 99, "band_gap_eV": 0.0, "magnetic_order": "none"}, "notes_on_the_results": {"notes": ["HSE06 with spin–orbit coupling wasn't run, since so plain a metal would have no gap with it either."]}, "run_times": {"this_property": ["HSE06 single point with band energies (9 atoms, 96 k-points, bands at 7 k-points): 75 s on 16 vCPUs (Intel Xeon)."]}}